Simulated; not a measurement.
{"material": "amorphous Hf₈₅La₁₅ oxynitride with 38% N", "family": "amorphous high-κ oxides", "design": {"base": "Hf", "second": "La", "second_percent": 15, "third": null, "third_percent": 0, "fourth": null, "fourth_percent": 0, "nitrogen": 38}, "nominal_atomic_percent": {"Hf": 32.47, "La": 5.73, "N": 23.48, "O": 38.31}, "method": "One cell of this glass, which learned potentials quenched from the melt and DFT then relaxed. One cell's values scatter about the glass's. Springs kept the hot anions from pairing. So fast a quench leaves more disorder than a real glass has, and the composition may really crystallise or unmix. VASP then calculated the cells in r²SCAN+rVV10 at one k-point, without spin. A cell counts as relaxed if no force is over 0.15 eV/Å. A learned potential proposes how the ions follow a strain or a field, and directions in which it slides are pinned. That can leave one cell's modulus a fifth too high. The moduli are Voigt's averages, an upper bound. Neighbours are counted within 1.32 times the cation's usual distance to its three nearest anions, and their means are over the cations. The mean bond length averages each kind of bond's median. The formation energy is from the elements' crystals and molecules, whose runs had their own cutoff and k-meshes, with no correction. The electrons' responses are plain r²SCAN's. The spectrum is of independent electrons on a finer mesh, with the empty bands raised by HSE06's shift. Tauc's line is fitted where α is 30,000 to 200,000 per cm, and no gap is given where it ends well below the cells' lowest transitions. The index is at 633 nm, from ε∞ in a finite field, with that spectrum's dispersion.", "check_against_measurements": {"summary": "Against measurements on dense films and bulk glasses of oxides and oxynitrides, this method's mean error, and its root-mean-square error in a change, were: density 1% low and 5% (45 cases); Young's modulus 18% low and 21% (29 cases); index 1% high and 3% (34 cases); dielectric constant κ 3% low and 37% (76 cases); Tauc gap 13% low and 23% (31 cases, and 1 with no value). Over amorphous materials of all sorts, they were 1% high and 2% for 50 bond lengths, and 1% high and 13% for 53 coordination numbers. No formation energy or thermal conductivity was compared.", "properties": {"density": {"bar": "met", "least_change_taken_as_resolved": "12%"}, "Young's modulus": {"bar": "missed, with an error in a change of 21% (23% among films), against a bar of 11% and 64% for predicting no change", "least_change_taken_as_resolved": "26%"}, "refractive index": {"bar": "missed, with an error in a change of 4.1% among films, against a bar of 3.5% and 19% for predicting no change", "least_change_taken_as_resolved": "7%"}, "dielectric constant κ": {"bar": "missed, with an error in a change of 37% (45% among films), against a bar of 15% and 90% for predicting no change", "least_change_taken_as_resolved": "57%"}, "Tauc gap": {"bar": "missed, with an error in a change of 23%, against a bar of 9% and 39% for predicting no change", "least_change_taken_as_resolved": "26%"}, "mean bond length": {"bar": "missed, with an error in a change of 2.7% among films, against a bar of 2% and 22% for predicting no change", "least_change_taken_as_resolved": "4%"}, "mean coordination number": {"bar": "missed, with an error in a change of 13% (15% among films), against a bar of 10% and 69% for predicting no change", "least_change_taken_as_resolved": "17%"}}}, "atoms_in_the_cell": {"Hf": 33, "La": 6, "N": 24, "O": 39}, "density_g_per_cm3": 9.523, "youngs_modulus_gpa": 142.819, "mean_coordination": 6.205, "mean_bond_length_angstrom": 2.205, "formation_energy_ev_per_atom": -2.936, "static_dielectric_constant": 29.133, "refractive_index": 2.401, "tauc_gap_ev": 3.509, "bulk_modulus_gpa": 115.258, "shear_modulus_gpa": 55.207, "electronic_dielectric_constant": 5.452, "hse06_gap_between_levels_at_gamma_ev": 3.086, "failures": [], "structure_from_the_learned_potential": {"cubic_cell_side_angstrom": 11.033, "positions_angstrom": {"Hf": [[7.993, 9.696, 6.492], [7.472, 1.579, 4.907], [2.894, 6.918, 7.494], [8.058, 4.584, 3.533], [0.389, 7.955, 10.288], [3.247, 8.927, 1.341], [6.027, 7.045, 5.466], [6.622, 7.328, 0.989], [10.642, 2.397, 6.471], [1.157, 4.422, 1.2], [7.043, 2.274, 8.214], [9.981, 10.769, 8.743], [6.027, 4.162, 10.777], [3.23, 6.217, 10.568], [4.98, 8.703, 8.922], [10.567, 2.434, 3.302], [9.409, 2.256, 10.527], [5.079, 10.843, 6.883], [9.235, 5.406, 0.665], [8.818, 7.766, 3.73], [4.558, 0.832, 0.011], [6.902, 2.048, 1.774], [3.142, 2.879, 8.769], [5.262, 4.943, 7.523], [8.441, 4.798, 6.708], [0.724, 7.634, 2.531], [8.981, 10.543, 2.117], [10.561, 6.807, 5.966], [3.212, 8.921, 5.119], [5.826, 9.538, 3.468], [10.682, 10.344, 4.824], [7.325, 10.246, 10.125], [8.055, 7.255, 8.917]], "La": [[1.081, 0.475, 0.673], [2.799, 1.099, 3.859], [2.043, 4.461, 5.236], [0.408, 4.713, 8.809], [4.543, 4.548, 2.87], [1.87, 11.008, 7.752]], "N": [[4.753, 8.017, 4.227], [3.448, 10.976, 1.45], [3.411, 8.964, 7.319], [0.833, 2.358, 4.845], [10.393, 4.01, 10.804], [8.582, 5.994, 5.06], [6.961, 6.045, 7.533], [4.32, 6.069, 6.118], [9.743, 8.621, 5.672], [1.637, 6.771, 9.243], [5.13, 2.695, 0.93], [5.214, 3.352, 8.975], [6.138, 8.885, 7.076], [9.018, 2.923, 4.861], [6.649, 8.281, 10.239], [2.43, 4.306, 10.602], [6.906, 0.714, 6.727], [10.211, 8.96, 2.883], [10.48, 0.327, 6.862], [5.36, 10.723, 9.265], [10.694, 0.428, 2.991], [8.553, 9.249, 8.469], [4.513, 10.62, 4.851], [10.924, 1.147, 9.87]], "O": [[2.864, 1.294, 10.015], [0.485, 9.467, 9.047], [1.656, 10.402, 5.338], [10.861, 6.617, 3.969], [2.128, 4.898, 2.911], [2.549, 6.903, 1.266], [8.697, 10.974, 4.854], [1.243, 2.578, 7.789], [4.512, 6.495, 8.897], [1.57, 7.075, 5.996], [9.885, 4.3, 2.494], [7.254, 8.702, 4.719], [7.52, 2.984, 10.149], [7.032, 0.466, 3.136], [6.285, 5.695, 3.843], [7.483, 5.809, 10.579], [5.185, 8.575, 1.718], [7.467, 4.087, 1.472], [1.065, 2.537, 1.87], [2.893, 4.648, 7.724], [1.122, 9.03, 0.803], [9.594, 6.277, 7.778], [3.589, 8.494, 10.438], [8.245, 6.466, 2.181], [0.08, 6.314, 1.081], [9.16, 10.193, 0.175], [8.25, 0.852, 9.211], [10.847, 4.609, 6.399], [2.25, 8.742, 3.255], [3.701, 3.067, 4.385], [9.004, 3.106, 7.889], [6.603, 2.975, 3.612], [3.753, 1.346, 7.373], [6.683, 3.549, 6.596], [8.937, 1.668, 1.397], [6.549, 0.346, 0.604], [7.577, 8.909, 2.257], [9.619, 7.056, 10.29], [5.115, 5.844, 0.663]]}}, "structure_relaxed_by_dft": {"cubic_cell_side_angstrom": 11.024, "positions_angstrom": {"Hf": [[8.011, 9.734, 6.496], [7.446, 1.617, 4.906], [2.884, 6.922, 7.484], [8.045, 4.597, 3.513], [0.403, 7.92, 10.358], [3.24, 8.912, 1.341], [6.107, 7.04, 5.457], [6.598, 7.317, 1.002], [10.629, 2.363, 6.49], [1.146, 4.447, 1.2], [6.993, 2.232, 8.246], [9.986, 10.722, 8.781], [5.984, 4.164, 10.76], [3.241, 6.208, 10.54], [4.987, 8.691, 8.912], [10.554, 2.438, 3.263], [9.407, 2.303, 10.421], [5.086, 10.849, 6.876], [9.207, 5.416, 0.653], [8.819, 7.769, 3.707], [4.55, 0.836, 0.029], [6.945, 2.064, 1.708], [3.116, 2.884, 8.774], [5.24, 4.926, 7.479], [8.439, 4.743, 6.692], [0.74, 7.609, 2.572], [8.988, 10.546, 2.093], [10.498, 6.814, 5.969], [3.279, 8.904, 5.102], [5.875, 9.564, 3.439], [10.692, 10.358, 4.816], [7.328, 10.224, 10.126], [8.033, 7.219, 8.911]], "La": [[1.055, 0.469, 0.637], [2.783, 1.085, 3.838], [2.005, 4.447, 5.259], [0.382, 4.744, 8.782], [4.53, 4.527, 2.873], [1.878, 10.973, 7.76]], "N": [[4.849, 8.044, 4.221], [3.427, 10.968, 1.473], [3.409, 8.963, 7.309], [0.788, 2.31, 4.847], [10.405, 4.035, 10.797], [8.476, 6.024, 5.073], [6.944, 6.011, 7.521], [4.322, 6.097, 6.085], [9.75, 8.643, 5.674], [1.634, 6.768, 9.238], [5.103, 2.691, 0.953], [5.189, 3.36, 8.968], [6.148, 8.88, 7.045], [8.985, 2.985, 4.894], [6.636, 8.261, 10.231], [2.438, 4.29, 10.593], [6.91, 0.714, 6.73], [10.236, 8.985, 2.918], [10.497, 0.283, 6.888], [5.38, 10.729, 9.237], [10.703, 0.43, 2.948], [8.538, 9.223, 8.481], [4.529, 10.618, 4.832], [10.927, 1.194, 9.817]], "O": [[2.863, 1.265, 9.993], [0.531, 9.494, 9.174], [1.683, 10.369, 5.315], [10.772, 6.618, 3.975], [2.071, 4.961, 2.941], [2.492, 6.881, 1.213], [8.735, 0.028, 4.885], [1.249, 2.602, 7.744], [4.508, 6.49, 8.876], [1.508, 6.967, 6.042], [9.871, 4.301, 2.486], [7.299, 8.751, 4.709], [7.403, 2.847, 10.241], [7.102, 0.491, 3.111], [6.264, 5.699, 3.772], [7.465, 5.783, 10.539], [5.184, 8.574, 1.711], [7.472, 4.104, 1.441], [1.085, 2.555, 1.885], [2.894, 4.656, 7.705], [1.119, 9.033, 0.875], [9.554, 6.252, 7.759], [3.603, 8.485, 10.429], [8.242, 6.469, 2.17], [0.05, 6.344, 1.096], [9.202, 10.172, 0.152], [8.254, 0.824, 9.191], [10.758, 4.569, 6.41], [2.325, 8.64, 3.272], [3.657, 3.069, 4.383], [8.973, 3.099, 8.002], [6.62, 2.983, 3.559], [3.755, 1.344, 7.374], [6.67, 3.503, 6.604], [8.985, 1.672, 1.333], [6.53, 0.317, 0.62], [7.595, 8.899, 2.221], [9.629, 7.017, 10.253], [5.099, 5.849, 0.678]]}}, "run_times": ["melt and quench on the learned potential PET-MAD-S 1.6 (with VASP's single points, to correct its pressure), 6 runs (100 to 102 atoms): 4,204 to 6,173 s each on 4 vCPUs (Intel Xeon).", "r²SCAN+rVV10 relaxation in VASP, 6 runs (100 to 102 atoms): 1,071 to 7,020 s each on 16 vCPUs (AMD EPYC, Intel Xeon).", "r²SCAN response to a field in VASP, 4 runs (102 atoms): 1,774 to 4,652 s each on 16 vCPUs (AMD EPYC, Intel Xeon).", "r²SCAN+rVV10 force constants in VASP, 4 runs (102 atoms): 1,076 to 1,213 s each on 16 vCPUs (AMD EPYC).", "r²SCAN+rVV10 elastic constants in VASP, 6 runs (100 to 102 atoms): 1,475 to 2,035 s each on 16 vCPUs (AMD EPYC).", "HSE06 levels in VASP, 4 runs (102 atoms): 472 to 572 s each on 16 vCPUs (AMD EPYC).", "r²SCAN optical spectrum in VASP, 4 runs (102 atoms): 1,140 to 1,505 s each on 16 vCPUs (AMD EPYC)."]}